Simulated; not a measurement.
{"formula": "Eu2Re2O7", "space_group": "Ima2", "property": "Bader charges", "method": {"name": "r²SCAN, with Bader's analysis of the density", "program": "our DFT code", "known_error": "In our tests on over 100 crystals, our DFT code's and VASP's mean charges of an element differed by 0.01 e in the median, and by about 0.3 e at most, in perchlorates, where our DFT code's match a calculation with all the electrons."}, "notes": ["Sites are numbered by element in the order of the structure's list, and are given only where an element's atoms differ by 0.05 e or more.", "A Bader charge is not an oxidation state: in a salt it's usually smaller, and in an alloy it also counts how the atoms share the space.", "Our own script averages the atoms' charges, and gives any maximum of the density on a bond between two like atoms of a non-metal or metalloid to those atoms.", "Electrons between the atoms, as in an electride, count as an atom's unless the density has a maximum there.", "The values leave out spin–orbit coupling.", "The remaining notes are on the crystal's structure and ground state.", "r²SCAN can make the volume of a compound of divalent Eu 5% too small.", "The magnetic orders were compared without spin–orbit coupling, which is strong on Re, and can change which is lowest.", "r²SCAN can give a metal moments that are too large, or that the real one lacks, and can choose the wrong order."], "caution": "The crystal's structure or ground state is in some doubt; see the notes after the results.", "structure": {"cell": {"a": 10.347, "b": 7.449, "c": 7.389}, "sites": [["Eu", "4a", 0, 0, 0], ["Eu", "4b", 0.25, 0.2285, 0.2588], ["Re", "4a", 0, 0, 0.5067], ["Re", "4b", 0.25, 0.7505, 0.2582], ["O", "4b", 0.25, 0.649, 0.5075], ["O", "8c", 0.1, 0.2296, 0.5071], ["O", "8c", 0.1174, 0.5642, 0.8003], ["O", "8c", 0.1183, 0.5718, 0.2051]], "relaxed_in": "r²SCAN", "starting_structure": "a calculated one from the Open Quantum Materials Database"}, "values": {"mean_charges_e": {"Eu": 1.86, "Re": 2.45, "O": -1.23}, "charges_of_unlike_sites_e": {"Re1": 2.41, "Re2": 2.5, "O1": -1.21, "O2": -1.3, "O3": -1.21, "O4": -1.19}, "mean_basin_volumes_Å3": {"Eu": 16.4, "Re": 11.0, "O": 12.5}}, "ground_state": {"method": "r²SCAN", "program": "our DFT code", "energy_above_hull_meV_per_atom": 61, "magnetic_order": "antiferromagnetic", "kind_of_order_is_decided_in_this_method": false}, "notes_on_the_results": {"notes": ["The remaining notes are on the crystal's structure and ground state.", "Another structure of this formula, one built by analogy in space group Fd-3m, lies 27 meV per atom below the crystal.", "Its Eu has a moment of about 6 μB, which marks it as trivalent, or nearly so. The real trivalent ion has no moment in its ground state, since its orbital moment, which is left out here, cancels its spin. r²SCAN also puts its one empty majority-spin 4f level at or just above the Fermi level, which closes any real gap or makes it far too narrow.", "The magnetic order is undecided, since the lowest states are too close to rank with confidence.", "Against the structure on which the magnetic orders were first compared, the lowest one's relaxation strains the crystal by up to 1.1% and shifts atoms by up to 0.09 Å.", "r²SCAN puts europium's filled 4f states too high, which often closes a gap. In that functional the crystal's electrons nearly fill whole bands, so the real one may well be a semiconductor."]}, "run_times": {"this_property": ["Our DFT code, r²SCAN single point with Bader charges (44 atoms, 150 k-points, spin-polarised): 6.4 min on 16 vCPUs (Intel Xeon)."]}}